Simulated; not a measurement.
{"formula": "YZr2F11", "space_group": "Ibam", "property": "surface energy and band edges", "of": {"face": "(1 1 2)", "termination": "F (out of ZrF), with F at 0.19 Å, F at 0.35 Å, half a plane of F at 0.81 Å, F at 0.96 Å, Zr (out of ZrF) at 1.53 Å and F at 2.24 Å beneath it as cut"}, "method": {"name": "r²SCAN on a slab", "program": "dft"}, "notes": ["The cut isn't flat, but goes round some atoms.", "The cut breaks 7.9 Y–F (2.27 to 2.29 Å) and 2.0 Zr–F (2.09 Å) bonds per nm², for the two new faces together.", "The slab is bare and stoichiometric. A learned potential (PET-OMat) chose its cut and starting positions, from which r²SCAN relaxed it.", "The remaining notes are on the crystal's structure and ground state.", "The gap of a halide in r²SCAN is typically 25 to 35% too narrow, by our tests."], "caution": "Some of these results are doubtful; see the notes after them.", "structure": {"cell": {"a": 7.747, "b": 9.923, "c": 10.594}, "sites": [["Y", "4a", 0, 0, 0.25], ["Zr", "8j", 0.1369, 0.3184, 0], ["F", "4d", 0.5, 0, 0], ["F", "8j", 0.1286, 0.7174, 0], ["F", "16k", 0.101, 0.1804, 0.14], ["F", "16k", 0.2286, 0.0752, 0.3671]], "relaxed_in": "r²SCAN", "starting_structure": "a calculated one from the Alexandria database", "slab": {"atoms": 84, "thickness_A": 12.0, "surface_cell": {"a": 8.23, "b": 12.59, "gamma": 100.7}}}, "values": {"surface_energy_J_per_m2": null, "ionisation_energy_eV": null, "electron_affinity_eV": null}, "ground_state": {"method": "r²SCAN", "program": "dft", "energy_above_hull_meV_per_atom": 9, "magnetic_order": "none"}, "notes_on_the_results": {"notes": ["More than 3.5 Å below the face, neighbouring atoms move 0.8 Å against each other as the slab relaxes, so it may no longer be a piece of this crystal. So its figures are unreliable, and none is given as a value."], "on_the_method": {"known_error": "None applies, since it gives no value."}}, "run_times": {"this_property": ["The learned potential PET-OMat, first guess at the structure, which DFT may not use (28 atoms): 13 s on 4 vCPUs (AMD EPYC).", "The learned potential PET-OMat, screening and relaxations of candidate slabs, 5 runs: from 2.3 min (at most 128 atoms, 1 face) to 16 min (at most 128 atoms, 13 faces) on 16 vCPUs, summing to 37 min.", "r²SCAN relaxation in a fixed cell, 7 runs (4 k-points, cell with vacuum): from 50 s (84 atoms, 6 steps) to 4.8 min (168 atoms, 10 steps) on 16 vCPUs (Intel Xeon), summing to 15 min.", "r²SCAN single point, 16 runs: from 10 s (28 atoms, 42 k-points) to 12 min (84 atoms, 49 k-points, cell with vacuum) on 16 vCPUs, summing to 26 min.", "r²SCAN single point, 2 runs (28 atoms, 36 k-points): 31 to 35 s each on 4 vCPUs (Intel Xeon).", "r²SCAN single point with band energies, 3 runs (6 k-points, cell with vacuum): from 1.7 min (140 atoms, bands at 17 k-points) to 7.6 min (168 atoms, bands at 12 k-points) on 16 vCPUs, summing to 13 min.", "r²SCAN single point with band energies, 2 runs (28 atoms, bands at 1 k-point): 18 s (16 k-points) and 21 s (3×3×3 k-mesh) on 4 vCPUs (Intel Xeon).", "HSE06 single point with band energies (28 atoms, 16 k-points, bands at 3 k-points): 16 s on 16 vCPUs (AMD EPYC).", "HSE06 single point, 2 runs (84 atoms, cell with vacuum): 84 s (2 k-points) and 4.1 min (4 k-points) on 16 vCPUs (Intel Xeon).", "Together these used 26 vCPU-hours.", "These runs were for 6 cuts of its faces together."]}}